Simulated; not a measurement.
{"formula": "TlInTe2", "space_group": "I4/mcm", "property": "relaxed structure and formation energy", "method": {"name": "r²SCAN+rVV10", "program": "our DFT code", "known_error": "On compounds with a large volume per atom in our tests, it missed measured formation enthalpies by 0.06 eV per atom and volumes by 1.7% on average. Its competing phases and elements may have used one too. Put on one zero, their energies agreed within 0.13 meV per atom in nine of ten, but about one magnetic run in fifty ended in another state."}, "notes": ["A learned potential took the relaxation's first steps, and DFT finished it. No distortion of lower symmetry was looked for, except any that an order of spins or orbitals brings, so the crystal may be unstable against one.", "The values with spin–orbit coupling rest on a further run, with no atom moved. All the others leave it out. In our tests on six compounds, our DFT code and VASP differed by 0.01 eV per atom on average in the coupling's effect on the formation energy.", "The hull is built from a list of measured and predicted phases of these elements, in the same method. Most of those were relaxed by a learned potential and then loosely by DFT, which in a few left the potential's cell as it was.", "Without spin–orbit coupling, which lowers free atoms of Tl, Pb, Bi and Po, the cohesive energy is too high.", "The formation energy is relative to hcp Tl, fcc In and trigonal Te.", "Without spin–orbit coupling, a narrow gap in r²SCAN+rVV10 of a compound of Sb, Te, Hg or Tl can be too wide as well as too narrow."], "structure": {"cell": {"a": 8.524, "c": 7.22}, "sites": [["Tl", "4a", 0, 0, 0.25], ["In", "4b", 0, 0.5, 0.25], ["Te", "8h", 0.1803, 0.6803, 0]], "relaxed_in": "r²SCAN+rVV10", "before_relaxation": {"source": "a measured one from the Crystallography Open Database", "space_group": "I4/mcm", "cell": {"a": 8.478, "c": 7.185}, "sites": [["Tl", "4a", 0, 0, 0.25], ["In", "4b", 0, 0.5, 0.25], ["Te", "8h", 0.18, 0.68, 0]]}}, "values": {"formation_energy_eV_per_atom": -0.476, "energy_above_hull_meV_per_atom": 0, "cohesive_energy_eV_per_atom": 2.98, "band_gap_eV": 0.71, "gap_is_direct": false, "least_direct_gap_eV": 0.93, "density_g_per_cm3": 7.27, "volume_Å3_per_atom": 32.79, "magnetic_order": "none", "formation_energy_with_spin_orbit_eV_per_atom": -0.437, "band_gap_with_spin_orbit_eV": 0.62, "least_direct_gap_with_spin_orbit_eV": 0.72, "dimensions_of_bonding": 3, "is_polar": false, "nearest_neighbours_Å": {"In–Te": 2.83, "Tl–Tl": 3.61}, "neighbours": {"Tl": "2 Tl at 3.61 Å and 8 Te at 3.61 Å", "In": "4 Te at 2.83 Å [InTe₄ tetrahedron, angles 101 to 114°]", "Te": "2 In at 2.83 Å (79° apart) and 4 Tl at 3.61 Å"}, "shortest_distances_of_other_pairs_Å": {"In–In": 3.61}, "lowest_mixture_of_other_formulas": [{"formula": "In2Te3", "space_group": "Cc", "share_of_atoms": 0.556, "formation_energy_eV_per_atom": -0.42, "structure_is_from": "our own calculations"}, {"formula": "Tl9InTe6", "space_group": "I4/m", "share_of_atoms": 0.444, "formation_energy_eV_per_atom": -0.369, "structure_is_from": "Alexandria"}], "energy_above_that_mixture_meV_per_atom": -78}, "measured": ["Measured at an unlisted temperature: a = 8.478 Å and c = 7.185 Å (Banys et al., Materials Letters 9, 269, 1990; COD 1537729). The relaxed volume is 1.6% larger. In the measured cell, the relaxed fractional coordinates put every atom within 0.01 Å of its measured place.", "The measured bulk modulus is 19.4 ± 1.2 GPa, fitted with a pressure derivative of 7.30, at 300 K, by x-ray diffraction under pressure, on a thin pellet (Yesudhas et al., arXiv:2003.09804, 2020).", "The measured slope of the bulk modulus with pressure is 7.3, fitted with a bulk modulus of 19.4 GPa, at 300 K, by x-ray diffraction under pressure, on a thin pellet (Yesudhas et al., arXiv:2003.09804, 2020).", "The measured melting point is 1045 K (quoted by Ahmedova, 2022).", "The measured thermal conductivity of the lattice is about 0.5 W/(m K), near room temperature (Jana et al., Journal of the American Chemical Society, 2017).", "Measured: band gap 0.86 eV (indirect).", "Measured: volume 32.28 Å³/atom (diffraction)."], "notes_on_the_results": {"notes": ["Through its 8 Te, Tl shares faces with 2 Tl, edges with 4 Tl and 4 In, and corners with 8 Tl and 8 In. Through its 4 Te, In shares edges with 4 Tl and 2 In, and corners with 8 Tl.", "Learned potentials relaxed some other structures of this formula and put them higher, and DFT didn't calculate them. The nearest are in space groups R-3m and P6_3/mmc, and are estimated to lie about 65 and 70 meV per atom higher.", "The relaxed crystal is itself among the listed phases, one from the Materials Project, and the Materials Project or the COD lists a sample in its space group.", "No moments survive from a start with parallel spins.", "The band gap is indirect, from the zone-boundary point k = (1, 0, 0) to a point near k = (0.5, 0.5, 0.26). The least direct gap lies at a point near k = (1, 0, 0.11). Here k is in the reciprocal axes of the conventional cell."]}, "run_times": {"relaxation_and_ground_state": ["Our DFT code, r²SCAN+rVV10 single point, 2 runs (8 atoms): 5 s (45 k-points) and 8 s (32 k-points, spin-polarised) on 4 vCPUs (AMD EPYC).", "Our DFT code, r²SCAN+rVV10 relaxation, 3 runs (8 atoms): from 9 s (32 k-points, 6 steps) to 11 s (144 k-points, 4 steps) on 4 vCPUs, summing to 30 s.", "Our DFT code, r²SCAN+rVV10 single point with band energies, 3 runs (8 atoms, 5×5×5 k-mesh): from 5 s to 13 s (both of those: bands at 10 k-points) on 4 vCPUs, summing to 29 s.", "Our DFT code, r²SCAN+rVV10 single point with band energies, 3 runs (8 atoms, 5×5×5 k-mesh, bands at 10 k-points): 3 to 6 s each on 16 vCPUs, summing to 15 s.", "Our DFT code, r²SCAN+rVV10+SOC single point with band energies (8 atoms, 45 k-points, bands at 12 k-points): 12 s on 4 vCPUs (AMD EPYC 9R05).", "Together these used 9.6 vCPU-minutes."]}}